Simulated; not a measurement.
{"formula": "BaAgInGe2", "space_group": "I-4m2", "property": "surface energy and work function", "of": {"face": "(0 0 1)", "termination": "half a plane of Ba, with Ge at 1.27 Å beneath it as cut"}, "method": {"name": "r²SCAN on a slab", "program": "dft", "known_error": "In our r²SCAN tests, work functions were 0.2 eV too low on average and up to 0.7 (37 faces of 16 crystals), and five elements' mean surface energies within 21% of measurement; compounds' are untested."}, "notes": ["The surface stress is rough: in our test on one face of a metal, it went from 0.8 to 1.9 N/m with the mesh and the thickness.", "The cut leaves half of one plane on each side, and a face that ends in a whole plane can have very different values.", "The cut breaks 18.0 Ba–Ge (3.57 Å), 9.0 Ba–Ag (3.64 Å), 9.0 Ba–In (3.64 Å) and 4.5 Ge–Ge (2.53 Å) bonds per nm², for the two new faces together.", "The slab is bare and stoichiometric. A learned potential (PET-OMat) chose its cut and starting positions, from which r²SCAN relaxed it. A reconstruction may have been missed, and no other thickness was tried."], "structure": {"cell": {"a": 4.714, "c": 11.072}, "sites": [["Ba", "2a", 0, 0, 0], ["Ag", "2c", 0, 0.5, 0.25], ["In", "2d", 0, 0.5, 0.75], ["Ge", "4e", 0, 0, 0.3858]], "relaxed_in": "r²SCAN", "starting_structure": "a calculated one from the Alexandria database", "slab": {"atoms": 30, "thickness_A": 16.6, "surface_cell": {"a": 6.67, "b": 6.67, "gamma": 90.0}}}, "values": {"surface_energy_J_per_m2": 0.65, "work_function_eV": 2.31, "tensile_surface_stress_averaged_over_directions_N_per_m": 2.1, "outer_atoms_move_out_from_slab_middle_A": {"Ba": -0.21}}, "ground_state": {"method": "r²SCAN", "program": "dft", "energy_above_hull_meV_per_atom": 36, "magnetic_order": "none"}, "run_times": {"this_property": ["The learned potential PET-OMat, first guess at the structure, which DFT may not use (5 atoms): 9 s on 4 vCPUs (AMD EPYC).", "The learned potential PET-OMat, screening and relaxations of candidate slabs, 4 runs (at most 112 atoms): from 28 s (1 face) to 3.0 min (12 faces) on 16 vCPUs, summing to 5.1 min.", "r²SCAN relaxation in a fixed cell, 4 runs (cell with vacuum): from 26 s (20 atoms, 64 k-points, 6 steps) to 2.1 min (30 atoms, 36 k-points, 5 steps) on 16 vCPUs, summing to 5.5 min.", "r²SCAN single point, 6 runs: from 63 s (20 atoms, 144 k-points, cell with vacuum) to 2.8 min (40 atoms, 54 k-points, cell with vacuum) on 16 vCPUs (Intel Xeon), summing to 9.6 min.", "r²SCAN single point, 2 runs (5 atoms): 2.8 min (2,160 k-points) and 5.0 min (1,863 k-points) on 4 vCPUs (Intel Xeon).", "Together these used 5.9 vCPU-hours.", "These runs were for 4 cuts of its faces together."]}}